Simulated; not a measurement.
{"formula": "SiP", "space_group": "Cmc2_1", "property": "point defect", "of": {"defect": "S on P's site", "site": ["P", "4a", 0, 0.0004, 0.6401]}, "method": {"name": "r²SCAN+rVV10 supercell at one k-point, searched from several starting structures in PBEsol, corrected for its size, and set against HSE06's band edges", "program": "VASP 6.6.1, with our DFT code for the band edges and the permittivity, and pydefect 0.10.1 for the correction"}, "notes": ["Only the nearest neighbours are listed, so longer bonds may be left out.", "The remaining notes are on the crystal's structure and ground state.", "The gap in r²SCAN+rVV10 is typically 20 to 30% too narrow, by our tests."], "structure": {"cell": {"a": 3.518, "b": 20.508, "c": 13.829}, "sites": [["Si", "4a", 0, 0.0599, 0], ["Si", "4a", 0, 0.1707, 0.0416], ["Si", "4a", 0, 0.202, 0.6129], ["Si", "4a", 0, 0.205, 0.4438], ["Si", "4a", 0, 0.4326, 0.9288], ["Si", "4a", 0, 0.4356, 0.0981], ["P", "4a", 0, 0.0004, 0.6401], ["P", "4a", 0, 0.1138, 0.3521], ["P", "4a", 0, 0.2311, 0.9018], ["P", "4a", 0, 0.3106, 0.6423], ["P", "4a", 0, 0.3444, 0.1897], ["P", "4a", 0, 0.4589, 0.3993]], "relaxed_in": "r²SCAN+rVV10", "starting_structure": "a measured one from the Crystallography Open Database"}, "values": {"host_band_gap_eV": 1.87, "stable_charges": [1, -1], "transition_levels": [{"charges": "+1/-1", "above_valence_band_eV": 1.52, "below_conduction_band_eV": 0.35}], "formation_energy_with_fermi_level_at_valence_band_top_eV": {"+1": 0.04, "0": 1.71, "-1": 3.08}, "formation_energy_with_fermi_level_in_mid_gap_eV": 0.97, "growth_for_these_energies": {"favours_the_defect": "most", "chemical_potentials_from_elements_at_0_K_eV": {"S": -1.13, "P": -0.34}, "in_equilibrium_with": ["elemental Si", "solid SiS₂ from the Materials Project"]}, "capture_of_a_carrier": {"charge_before": -1, "captures": "hole", "zero_phonon_line_eV": 1.37, "relaxation_energy_eV": 0.82, "mean_phonon_energy_meV": 18, "huang_rhys_factor": 45.2, "classical_barrier_to_nonradiative_capture_eV": 0.09, "emission_peak_if_radiative_eV": 0.55, "emission_width_at_300_K_eV": 0.49}}, "ground_state": {"method": "r²SCAN+rVV10", "program": "our DFT code", "energy_above_hull_meV_per_atom": 0, "magnetic_order": "none"}, "notes_on_the_results": {"notes": ["Charges from +1 to −1 were calculated, in a supercell of 72 atoms whose images lie 10.6 Å apart. There, at one mean-value k-point, away from Γ, VASP relaxed eleven defect structures with PBEsol, and then, with r²SCAN+rVV10, the best at each charge that the defect held. A relaxation stops, often at its first step in the second functional, once it is predicted to gain under 4 meV more in the first or 8 meV in the second, and that gain is counted. One that runs out of steps may have up to 50 meV left. The size correction (after Kumagai and Oba) uses a static permittivity of 6.8 to 10.8 by axis. Of three sites it is on the one that is lowest at a charge of +1, by 0.05 and 0.09 eV in PBEsol. Its other charges were started only there, and on another site its levels may differ. Of the six sites that P has, only three were calculated.", "Aligned by the mean electrostatic potential, HSE06's valence-band top lies 0.28 eV below r²SCAN+rVV10's, and its conduction-band bottom 0.16 eV above r²SCAN+rVV10's, whose gap is 1.43 eV with the supercell's settings. Unless it is said below, a deep level stays put while those edges move, so its depth changes by that edge's shift.", "The level (+1/−1) takes more than one electron at once (negative U), and there the charge 0 lies 0.15 eV higher.", "At a charge of +1, it has 3 Si at 2.29 Å, where P had 3 Si at 2.27 to 2.30 Å. At a charge of −1, it has 2 Si at 2.15 to 2.25 Å, where P had 3 Si at 2.27 to 2.30 Å (of which 1 Si is now 3.15 Å away), and lies 0.8 Å off the site.", "At a charge of −1 the defect can capture a hole from the valence-band top, which frees 1.37 eV. The atoms then move, by 7.8 amu^½ Å in mass-weighted distance, and give 0.82 eV to phonons, so the emission peaks at 0.55 eV. By the forces that set off that motion, the phonons' mean energy is 18 meV, and so the Huang–Rhys factor is 45. That makes the band 0.29 eV wide at half its height in the cold, and 0.49 eV at 300 K. The two states' parabolas cross 0.09 eV up, which is the classical barrier to capture without light. Any error in HSE06's gap passes into these energies. This capture is at the level (0/−1), 1.37 eV above the valence-band top and 0.50 eV below the conduction-band bottom. That isn't among the levels above, since the state at a charge of 0 misses being stable by 0.15 eV where it comes nearest. In that state, with one unpaired electron, it has 3 Si at 2.28 to 2.30 Å, where P had 3 Si at 2.27 to 2.30 Å. Stiff modes rule the phonons' mean energy, so the Huang–Rhys factor is a lower bound. In our tests in GaN, this method's emission peaks were 0.15 to 0.9 eV too low."], "on_the_method": {"known_error": "Twenty donors' levels were 0.15 eV from measured ones on average, but the seven deeper than 0.1 eV were 0.4 off and the worst 1.4; formation energies were 0.5 eV off for Schottky and Frenkel pairs, nearly all in halides, and a like calculation of neutral oxygen vacancies was 0.8 eV off."}}, "run_times": {"this_property": ["Our DFT code, r²SCAN single point (24 atoms, 20 k-points): 20 s on 4 vCPUs (AMD EPYC).", "Our DFT code, r²SCAN single point (24 atoms, 135 k-points): 18 s on 16 vCPUs (AMD EPYC).", "Our DFT code, r²SCAN single point with band energies, 3 runs (24 atoms, 20 k-points): from 9 s (bands at 15 k-points) to 26 s (bands at 67 k-points) on 16 vCPUs (AMD EPYC), summing to 50 s.", "Our DFT code, HSE06 single point with band energies (24 atoms, 40 k-points, bands at 5 k-points): 3.5 min on 32 vCPUs (AMD EPYC).", "Our DFT code, r²SCAN single point with band energies (24 atoms, 81 k-points, bands at 4 k-points): 11 s on 16 vCPUs (AMD EPYC).", "Our DFT code, r²SCAN DFPT Γ-point phonons, permittivity and Born charges with their ground state (24 atoms, 40 k-points, further k-points of its own for the field's response): 2.0 min on 16 vCPUs (AMD EPYC).", "pydefect, finite-size charge corrections, 11 runs: 2 to 3 s each on 4 vCPUs (AMD EPYC), summing to 24 s.", "Its runs, timed or not, include those on the perfect crystal, and any on an element, but not those behind its hull of competing phases."]}}